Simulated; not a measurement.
{"material": "amorphous SiO₂/largely crystalline HfO₂ with an oxide layer of Mo", "family": "dipole layers between amorphous silica and largely crystalline hafnia", "design": {"dopant": "Mo", "codopant": null, "share": 50}, "added_cations_1e14_per_cm2": {"Mo": 7.26}, "method": "Learned potentials made this structure. NEP89 quenched the two films, and PET-MAD relaxed them, and then, with every mass set to 25 u, melted the middle of the stack at 5000 K, held it at 3200 K for 4.5 ps, cooled it to 1400 K in 9 ps and then to 100 K, and relaxed it. r²SCAN at 500 eV (PAW, Γ point, dipole correction) then relaxed it for up to 12 steps, towards 0.12 eV/Å. Atoms tagged 0 stayed where the potentials put them, and those tagged 2 moved as one body. The undoped stacks' and crystalline oxides' values were calculated beforehand in the DFT code, with the same PAW files. A threshold shift is the vacuum step of a blank, which is the same stack with a layer of HfO₂, less this stack's.", "check_against_measurements": "This method missed its check: for six elements, differences between mean shifts were 0.32 V off, where 0.25 was allowed and predicting no change gives 0.44. That supports a large change's direction, and not its size. The other quantities are unchecked. No measured shift was compared for Mo.", "limits": "There is no silicon channel, gate metal or fixed charge, and the layer was put at the interface by hand. The potentials have no explicit long-range electrostatics. PET-MAD's energies favour large dipoles more than r²SCAN's do, so it probably exaggerates differences between layers. The slab's free faces can set its gap. The melt's height is fixed by an assumed volume for each oxide, which the added thickness mostly repeats.", "note": "This is one small glass. Its step scatters from glass to glass by 0.6 to 1.2 V, depending on the layer, so only the mean of many is a prediction. A state's shares are as the DFT code divides it among the atoms, and another division would give other shares.", "zero_of_the_shifts": "The blank only adds HfO₂ to HfO₂, which should shift nothing, yet its vacuum step lies 0.26 ± 0.05 V from that of the stack with no layer, for an unknown cause. So the zero of these shifts is unsure by about that much, and those from the blank were mostly more negative than the measured ones. This layer's mean shift is negative from the blank and positive from the stack with no layer, so the calculation doesn't show which way it moves a threshold.", "threshold_shift_of_all_cells_V": {"mean": -0.252, "standard_error": 0.083, "cells": 124, "mean_from_the_stack_with_no_layer": 0.008}, "r2SCAN": {"vacuum_step_hafnia_less_silica_eV": -2.347, "slab_gap_eV": 1.548, "highest_filled_state_shares": {"O": 0.96, "Si": 0.02, "Hf": 0.0, "Mo": 0.01}, "lowest_empty_state_shares": {"O": 0.36, "Si": 0.0, "Hf": 0.04, "Mo": 0.6}, "threshold_shift_V": 1.008, "largest_force_left_eV_per_angstrom": 0.734, "dopants": {"Mo": {"effective_coordination_number": 3.97, "oxygen_bond_angstrom": 1.802, "share_of_its_oxygens_on_Si": 0.12, "share_of_its_oxygens_on_Hf": 0.56}}, "Si_O_Si_bridges": 45, "oxygens_on_one_Si": 6, "O_O_bonds": 0}, "structure_from_the_learned_potentials": {"cell_angstrom": [10.5, 10.5, 31.0], "elements": "O Si O O O O Si O O O Si O O O Si O O Si O Si O Si O O O Si O Si Si O Si Si O O O O Si O O O O O Si O O O O O Si Si Si Si O O O O O O O O Si O O Si Si Si O O Si O Si O Hf O O O Hf Hf Hf O O O Hf Hf O O O Hf Hf O O Hf O O O O Hf O O Hf Hf Hf O O O O O O Hf O Hf O O O O O Hf O Hf Hf O Hf O Hf O O O O O O Hf O Hf O O O O O Hf Hf O O O O O O O Mo O O Mo Mo O O O Mo O O O O O O Mo O O O Mo O O O Mo Mo O O O O", "tags": "10101111011001011011101010001011110111000010000100101010010000010110110022222221112212211212111112211222112221112121212121212121221122121211121111111111111111111111111111111111", "positions_angstrom": [[7.446, 2.233, 13.243], [9.276, 6.598, 8.903], [1.338, 10.208, 10.185], [2.996, 5.014, 5.186], [8.249, 2.732, 10.795], [8.048, 7.63, 12.742], [0.452, 5.566, 12.723], [0.152, 10.012, 12.401], [1.563, 6.036, 6.917], [8.574, 6.388, 10.367], [0.149, 0.397, 11.052], [9.256, 2.443, 7.471], [2.486, 1.594, 8.911], [7.535, 10.109, 13.623], [8.118, 1.306, 7.36], [9.214, 0.282, 10.293], [3.976, 5.108, 12.377], [5.619, 5.34, 8.457], [3.624, 0.81, 11.182], [2.797, 0.343, 9.9], [0.058, 4.67, 11.337], [3.418, 9.474, 7.44], [3.308, 2.581, 13.096], [8.483, 7.932, 8.385], [5.146, 0.756, 13.342], [4.455, 5.193, 5.889], [5.246, 6.572, 5.527], [1.819, 4.564, 6.254], [6.692, 0.796, 12.915], [4.248, 5.209, 7.547], [3.616, 1.002, 12.804], [0.82, 3.49, 10.445], [1.687, 4.673, 13.303], [0.654, 7.108, 12.306], [0.328, 7.123, 8.85], [6.2, 6.382, 11.708], [7.773, 8.582, 14.029], [2.376, 3.722, 10.868], [0.644, 3.569, 8.758], [4.739, 2.2, 7.603], [10.146, 8.079, 6.476], [4.772, 8.794, 6.864], [7.808, 6.346, 11.8], [6.522, 4.073, 7.938], [7.016, 1.912, 6.326], [3.622, 9.763, 9.043], [6.17, 6.789, 7.985], [6.791, 0.604, 11.296], [5.922, 2.996, 6.847], [5.887, 7.631, 6.612], [7.892, 1.211, 10.283], [8.675, 8.676, 6.959], [2.539, 0.027, 13.452], [8.685, 10.321, 7.008], [0.445, 2.017, 11.065], [0.257, 4.085, 6.15], [2.465, 3.141, 6.775], [8.123, 4.862, 12.47], [2.119, 8.528, 7.293], [7.323, 1.287, 8.774], [10.026, 3.853, 7.604], [3.101, 0.407, 6.707], [5.366, 3.873, 5.587], [5.26, 5.108, 11.452], [0.922, 7.451, 7.356], [7.519, 3.395, 12.095], [5.982, 3.684, 11.693], [9.201, 5.213, 8.004], [2.833, 3.96, 12.423], [4.983, 5.206, 9.886], [3.167, 1.871, 7.455], [7.318, 8.254, 6.122], [9.858, 2.418, 24.284], [8.503, 9.422, 25.745], [3.252, 5.918, 25.755], [8.502, 5.917, 25.746], [9.87, 5.917, 24.278], [7.201, 4.165, 25.384], [9.87, 9.419, 24.276], [1.555, 9.35, 18.534], [3.78, 5.244, 19.82], [0.497, 7.326, 16.851], [1.956, 7.667, 25.384], [7.207, 7.668, 25.376], [6.96, 2.173, 21.832], [8.444, 0.682, 23.794], [6.053, 2.42, 25.812], [7.85, 4.05, 21.812], [8.219, 7.728, 21.673], [3.194, 4.16, 23.803], [4.328, 3.847, 17.299], [1.948, 0.67, 25.392], [9.579, 9.459, 22.143], [9.356, 2.191, 18.123], [7.012, 9.454, 21.835], [4.311, 9.403, 22.146], [5.64, 9.332, 20.259], [0.8, 2.418, 25.814], [5.723, 4.166, 24.0], [5.578, 2.212, 20.267], [3.035, 4.164, 21.587], [4.618, 5.918, 24.282], [0.474, 4.165, 24.001], [6.062, 5.923, 25.804], [1.647, 8.201, 14.57], [1.779, 2.41, 21.933], [3.207, 7.67, 23.8], [5.722, 0.672, 24.0], [4.606, 2.419, 24.291], [7.138, 5.98, 21.933], [3.005, 0.706, 21.64], [4.385, 5.959, 22.143], [6.064, 9.416, 25.806], [2.301, 5.694, 17.798], [5.733, 7.67, 23.988], [9.534, 2.489, 22.206], [7.201, 0.671, 25.383], [7.021, 0.559, 19.752], [4.618, 9.42, 24.284], [0.263, 9.59, 20.218], [3.244, 2.421, 25.772], [3.015, 7.688, 21.666], [8.445, 4.159, 23.796], [5.639, 6.075, 20.424], [0.811, 5.922, 25.808], [1.82, 5.966, 21.92], [3.252, 9.421, 25.756], [4.418, 0.492, 20.173], [0.474, 0.672, 24.001], [3.193, 0.682, 23.805], [9.529, 6.547, 15.75], [9.808, 7.762, 20.368], [1.949, 4.165, 25.391], [8.494, 2.42, 25.763], [8.935, 3.683, 20.124], [0.485, 7.669, 23.991], [9.664, 5.802, 21.959], [8.458, 7.67, 23.79], [8.198, 0.592, 21.777], [0.271, 2.494, 20.581], [1.81, 9.414, 21.552], [0.81, 9.415, 25.807], [3.515, 0.603, 17.272], [5.897, 9.092, 18.104], [6.832, 2.817, 18.431], [9.041, 8.249, 14.964], [1.713, 7.259, 19.845], [1.942, 0.832, 17.817], [0.882, 0.593, 16.538], [10.028, 5.637, 14.121], [3.091, 4.11, 18.383], [0.36, 6.059, 20.495], [9.344, 9.764, 18.429], [1.817, 2.783, 17.978], [3.265, 8.102, 16.916], [6.335, 7.85, 16.871], [7.971, 7.264, 17.118], [9.596, 0.771, 20.361], [7.192, 5.368, 18.937], [3.033, 8.303, 12.137], [6.025, 4.108, 20.766], [6.908, 7.682, 20.12], [8.33, 0.696, 18.245], [4.343, 7.777, 20.141], [7.548, 0.5, 16.78], [1.52, 0.923, 19.885], [8.157, 4.051, 18.353], [3.645, 2.912, 19.831], [4.34, 2.371, 22.123], [5.368, 6.496, 17.209], [1.962, 7.588, 17.816], [1.631, 8.777, 12.966], [10.1, 5.55, 19.035], [1.296, 4.268, 20.284], [8.706, 4.671, 16.782], [6.46, 8.188, 15.026]]}, "structure_after_r2SCAN": {"cell_angstrom": [10.5, 10.5, 31.0], "elements": "O Si O O O O Si O O O Si O O O Si O O Si O Si O Si O O O Si O Si Si O Si Si O O O O Si O O O O O Si O O O O O Si Si Si Si O O O O O O O O Si O O Si Si Si O O Si O Si O Hf O O O Hf Hf Hf O O O Hf Hf O O O Hf Hf O O Hf O O O O Hf O O Hf Hf Hf O O O O O O Hf O Hf O O O O O Hf O Hf Hf O Hf O Hf O O O O O O Hf O Hf O O O O O Hf Hf O O O O O O O Mo O O Mo Mo O O O Mo O O O O O O Mo O O O Mo O O O Mo Mo O O O O", "tags": "10101111011001011011101010001011110111000010000100101010010000010110110022222221112212211212111112211222112221112121212121212121221122121211121111111111111111111111111111111111", "positions_angstrom": [[7.566, 2.179, 13.231], [9.276, 6.598, 8.903], [1.52, 10.234, 10.399], [2.996, 5.014, 5.186], [8.324, 2.708, 10.784], [8.381, 7.597, 12.679], [0.66, 5.658, 12.447], [0.154, 10.03, 12.376], [1.563, 6.036, 6.917], [8.603, 6.334, 10.36], [0.219, 0.472, 11.052], [9.256, 2.443, 7.471], [2.486, 1.594, 8.911], [7.613, 10.035, 13.655], [8.118, 1.306, 7.36], [9.36, 0.344, 10.176], [4.096, 5.108, 12.377], [5.619, 5.34, 8.457], [3.856, 0.923, 11.091], [2.92, 0.395, 9.902], [0.172, 4.736, 11.174], [3.418, 9.474, 7.44], [3.407, 2.587, 13.076], [8.483, 7.932, 8.385], [5.268, 0.736, 13.321], [4.455, 5.193, 5.889], [5.246, 6.572, 5.527], [1.819, 4.564, 6.254], [6.826, 0.742, 12.897], [4.248, 5.209, 7.547], [3.78, 1.038, 12.71], [0.924, 3.497, 10.379], [1.795, 4.718, 13.15], [0.92, 7.183, 11.943], [0.328, 7.123, 8.85], [6.352, 6.378, 11.86], [8.302, 8.61, 13.922], [2.492, 3.708, 10.8], [0.644, 3.569, 8.758], [4.739, 2.2, 7.603], [10.146, 8.079, 6.476], [4.772, 8.794, 6.864], [7.958, 6.294, 11.832], [6.522, 4.073, 7.938], [7.016, 1.912, 6.326], [3.622, 9.763, 9.043], [6.17, 6.789, 7.985], [6.969, 0.513, 11.298], [5.922, 2.996, 6.847], [5.887, 7.631, 6.612], [7.982, 1.2, 10.24], [8.675, 8.676, 6.959], [2.635, 0.025, 13.214], [8.685, 10.321, 7.008], [0.531, 2.074, 11.106], [0.257, 4.085, 6.15], [2.465, 3.141, 6.775], [8.281, 4.808, 12.49], [2.119, 8.528, 7.293], [7.323, 1.287, 8.774], [10.026, 3.853, 7.604], [3.101, 0.407, 6.707], [5.366, 3.873, 5.587], [5.407, 5.136, 11.487], [0.922, 7.451, 7.356], [7.633, 3.366, 12.098], [6.099, 3.693, 11.719], [9.201, 5.213, 8.004], [2.965, 3.955, 12.342], [5.099, 5.281, 9.937], [3.167, 1.871, 7.455], [7.318, 8.254, 6.122], [11.578, 2.204, 23.907], [10.223, 9.208, 25.368], [4.973, 5.704, 25.378], [10.223, 5.704, 25.369], [11.591, 5.703, 23.9], [8.922, 3.951, 25.007], [11.591, 9.205, 23.899], [3.334, 9.118, 18.142], [5.435, 5.063, 19.468], [1.9, 7.179, 16.635], [3.676, 7.454, 25.008], [8.928, 7.454, 24.999], [8.681, 1.97, 21.42], [10.165, 0.468, 23.417], [7.773, 2.206, 25.436], [9.51, 3.873, 21.454], [9.944, 7.521, 21.279], [4.915, 3.946, 23.426], [6.178, 3.756, 16.974], [3.668, 0.456, 25.015], [11.321, 9.23, 21.764], [11.286, 2.1, 17.95], [8.758, 9.254, 21.552], [6.034, 9.216, 21.795], [7.34, 9.17, 20.044], [2.521, 2.204, 25.437], [7.444, 3.952, 23.623], [7.365, 2.054, 19.799], [4.804, 3.936, 21.191], [6.339, 5.704, 23.905], [2.195, 3.952, 23.624], [7.783, 5.709, 25.427], [1.782, 8.093, 14.224], [3.501, 2.2, 21.513], [4.927, 7.456, 23.423], [7.443, 0.458, 23.623], [6.327, 2.206, 23.914], [8.843, 5.802, 21.516], [4.734, 0.538, 21.257], [6.089, 5.755, 21.762], [7.784, 9.203, 25.429], [4.009, 5.515, 17.368], [7.454, 7.456, 23.611], [11.277, 2.201, 21.852], [8.922, 0.457, 25.006], [8.827, 0.313, 19.414], [6.338, 9.206, 23.907], [2.02, 9.33, 19.818], [4.964, 2.207, 25.396], [4.723, 7.449, 21.307], [10.166, 3.945, 23.418], [7.343, 5.894, 19.937], [2.532, 5.708, 25.431], [3.513, 5.726, 21.548], [4.972, 9.207, 25.379], [6.184, 0.341, 19.834], [2.195, 0.458, 23.624], [4.914, 0.468, 23.428], [10.777, 7.1, 15.255], [11.513, 7.539, 19.953], [3.67, 3.951, 25.014], [10.215, 2.206, 25.386], [10.712, 3.538, 19.907], [2.206, 7.455, 23.614], [11.397, 5.655, 21.595], [10.178, 7.456, 23.414], [9.949, 0.395, 21.403], [1.961, 2.293, 20.177], [3.56, 9.214, 21.141], [2.531, 9.202, 25.43], [5.296, 0.291, 16.886], [7.417, 9.065, 17.859], [8.712, 2.618, 18.184], [9.725, 8.64, 14.684], [3.385, 7.051, 19.472], [3.738, 0.612, 17.427], [2.695, 0.369, 16.137], [10.296, 5.905, 13.844], [4.853, 3.943, 17.97], [2.096, 5.821, 20.127], [11.118, 9.642, 17.986], [3.697, 2.575, 17.492], [4.613, 7.862, 16.181], [7.735, 7.641, 16.863], [9.432, 7.165, 16.889], [11.373, 0.518, 20.004], [9.045, 5.196, 18.676], [3.196, 8.464, 11.807], [7.669, 3.929, 20.41], [8.618, 7.556, 19.737], [10.148, 0.621, 17.949], [6.053, 7.609, 19.842], [9.382, 0.534, 16.47], [3.274, 0.731, 19.445], [10.039, 3.933, 18.025], [5.41, 2.724, 19.418], [6.05, 2.183, 21.756], [6.905, 6.334, 17.605], [3.507, 7.343, 17.332], [1.765, 8.842, 12.607], [11.824, 5.28, 18.664], [3.031, 4.064, 19.881], [10.408, 4.55, 16.462], [7.324, 7.861, 15.105]]}, "run_times": ["melt and quench of 2 cells with the learned potential PET-MAD, 64 runs (176 atoms): 2,245 to 7,920 s each on 4 vCPUs (AMD EPYC, Intel Xeon).", "r²SCAN relaxation, 128 runs (176 atoms): 134 to 1,519 s each on 16 vCPUs (AMD EPYC, Intel Xeon).", "HSE06 single point, 4 runs (176 atoms): 613 to 1,022 s each on 16 vCPUs (AMD EPYC, Intel Xeon)."]}